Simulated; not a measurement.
{"formula": "V8Cr2Co", "space_group": "C2/m", "property": "magnetic ground state among collinear orders", "method": {"name": "r²SCAN", "program": "dft", "known_error": "On metals of V to Ni other than oxides and halides in our tests, it told rightly whether a magnet has a net moment or is an antiferromagnet in 82 of 96, made strong magnets' net moments 14% too large on average, and gave moments to 13 of 22 that have no magnetic order. Its competing phases and elements may have used any of our builds. Put on one zero, their energies agreed within 0.13 meV per atom in nine of ten, but about one magnetic run in fifty ended in another state."}, "notes": ["r²SCAN puts the magnetic metals Cr, Fe and Co too low in energy beside many of their compounds, so one that has been made can seem unstable, most of all where that element is among its competing phases."], "caution": "Some of these results are doubtful; see the notes after them.", "structure": {"cell": {"a": 12.147, "b": 4.099, "c": 6.414, "beta": 120.81}, "sites": [["V", "4i", 0.0954, 0, 0.455], ["V", "4i", 0.181, 0, 0.9164], ["V", "4i", 0.362, 0, 0.8106], ["V", "4i", 0.4516, 0, 0.2733], ["Cr", "4i", 0.2734, 0, 0.363], ["Co", "2a", 0, 0, 0]], "relaxed_in": "r²SCAN", "starting_structure": "a calculated one from the Alexandria database"}, "values": {"magnetic_order": "none", "kind_of_order_is_decided_in_this_method": true, "net_moment_μB_per_formula_unit": 0.0}, "ground_state": {"method": "r²SCAN", "program": "dft", "energy_above_hull_meV_per_atom": 21}, "notes_on_the_results": {"notes": ["Weak moments appear on a coarse mesh of k-points, but not on the finest. That is from parallel spins. Another start keeps up to 0.29 μB on an atom in its final run, but isn't counted as lower."]}}